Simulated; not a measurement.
{"formula": "PrAs", "space_group": "Fm-3m", "property": "relaxed structure and ground state", "method": {"name": "r²SCAN0", "program": "our DFT code", "in_general": "The crystal is relaxed with density functional theory in our DFT code, a plane-wave PAW code, using r²SCAN0, a hybrid of r²SCAN with a quarter of exact exchange, with spin. DFT starts from a learned potential's guess (PET-MAD or PET-OMat) where that lies near the starting structure, and from the starting structure too where the guess goes far. A few collinear magnetic orders are tried wherever a moment survives, and the relaxation keeps the starting symmetry unless such an order lowers it. All this is at 0 K, for perfectly ordered crystals, without zero-point energy, spin–orbit coupling, a Hubbard U or long-range dispersion forces. Here r²SCAN relaxes each crystal first and searches its magnetic orders. r²SCAN0 then relaxes it again on a coarser k-mesh, and its energy is corrected to the usual mesh by the change that r²SCAN shows between the two. In HSE06, where we tested it, that leaves an error of about 2 meV per atom in an insulator, and up to 20 in a metal. Where both functionals give a crystal no moments and a gap of over 0.15 eV, and r²SCAN shows that the coarser mesh displaces its structure, that is corrected in the same way.", "caveats": ["Holding 4f in the core can leave false steps in formation energy against La and Lu, which keep it in the valence. We haven't measured them in r²SCAN0. A frozen 4f shell overstates the lanthanides' contraction. In our r²SCAN tests against measured cells, insulators' volumes were typically 2% too large with Pr or Nd and 1 to 2% too small with Dy to Tm, against 0.5% too large with Y, La or Lu.", "Our PAW files hold the 4f electrons of Pr in the core, as those of a trivalent ion, so its 4f moments and levels are left out unless a method treats that shell by name."]}, "notes": ["Pr is calculated as trivalent, with its 4f electrons held in the core, so their moment and levels are left out. Its PAW file is pslibrary's, regenerated by Quantum ESPRESSO 7.5's atomic code with an added f projector that was set by agreement with VASP.", "Holding 4f in the core can leave false steps in formation energy against La and Lu, which keep it in the valence. We haven't measured them in r²SCAN0. A frozen 4f shell overstates the lanthanides' contraction. In our r²SCAN tests against measured cells, insulators' volumes were typically 2% too large with Pr or Nd and 1 to 2% too small with Dy to Tm, against 0.5% too large with Y, La or Lu.", "r²SCAN0 began from r²SCAN's result, and ran on a coarser k-mesh. Its energy is corrected to the usual mesh by the change that r²SCAN shows between the two, which in a metal leaves it uncertain by 5 to 20 meV per atom."], "values": {"volume_Å3_per_atom": 28.23, "density_g_per_cm3": 6.35, "formation_energy_eV_per_atom": -1.939, "magnetic_order_without_4f_moments": "none"}, "structure": {"cell": {"a": 6.09}, "sites": [["Pr", "4a", 0, 0, 0], ["As", "4b", 0.5, 0.5, 0.5]], "relaxed_in": "r²SCAN0", "starting_structure": "a measured one from the Crystallography Open Database", "before_relaxation": {"space_group": "Fm-3m", "cell": {"a": 5.997}, "sites": [["Pr", "4a", 0, 0, 0], ["As", "4b", 0.5, 0.5, 0.5]]}}, "measured": ["Measured at an unlisted temperature: a = 5.997 Å (Wyckoff, Crystal Structures, volume 1, 1963; COD 9008698). The relaxed volume is 4.7% larger."], "notes_on_the_results": {"notes": ["Relaxed PrAs: space group Fm-3m, 2 atoms in the primitive cell, 28.23 Å³ per atom, 6.35 g/cm³", "Neighbours: Pr has 6 As at 3.04 Å [PrAs₆ octahedron]. As has 6 Pr at 3.04 Å.", "Formation energy: −1.939 eV per atom, from double hcp Pr (space group P6_3/mmc) and grey As (space group R-3m).", "Magnetism: no moments. Pr's 4f moment is left out, since its 4f electrons are held in the core. No lower state with moments came from a search in r²SCAN.", "r²SCAN had relaxed the crystal to 28.28 Å³ per atom.", "Band gap (r²SCAN0): not settled. The run ends with no gap, but an unscreened hybrid keeps a slight overlap of bands that its start had, so a gap of a few tenths of an eV isn't ruled out."]}, "run_times": {"this_calculation": ["Our DFT code, r²SCAN single point, 6 runs (2 atoms): from 1 s (1,024 k-points, light settings) to 9 s (16×16×16 k-mesh) on 4 vCPUs, summing to 26 s.", "Our DFT code, r²SCAN relaxation, 2 runs (2 atoms, 4 steps): 7 s (12×12×12 k-mesh) and 8 s (16×16×16 k-mesh) on 4 vCPUs (AMD EPYC).", "Our DFT code, r²SCAN0 relaxation (2 atoms, 9×9×9 k-mesh, 4 steps): 77 s on 16 vCPUs (AMD EPYC).", "Together these used 23 vCPU-minutes."]}}